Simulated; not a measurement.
{"formula": "Sr2PdAuIn4", "space_group": "Amm2", "property": "surface energy and work function", "of": {"face": "(0 0 1)", "terminations": ["half a plane of Sr, with Sr at 1.42 Å, 2 In at 2.36 Å and Pd at 3.12 Å beneath it as cut", "half a plane of Sr, with 2 In at 0.97 Å and Au at 1.75 Å beneath it as cut"]}, "method": {"name": "r²SCAN on a slab", "program": "dft", "known_error": "In our r²SCAN tests, work functions were 0.2 eV too low on average and up to 0.7 (37 faces of 16 crystals), and five elements' mean surface energies within 21% of measurement; compounds' are untested."}, "notes": ["The surface stress is rough: in our test on one face of a metal, it went from 0.8 to 1.9 N/m with the mesh and the thickness.", "The cut leaves half of one plane on each side, and a face that ends in a whole plane can have very different values.", "The cut breaks 24.9 Sr–In (3.43 to 3.67 Å), 5.5 In–In (3.43 Å), 4.1 Sr–Pd (3.12 to 3.37 Å) and 2.8 Sr–Au (3.17 Å) bonds per nm², for the two new faces together.", "The slab's two sides differ, so its energy and stress are their means, and any pair of numbers is in the order of the terminations.", "The slab is bare and stoichiometric. A learned potential (PET-OMat) chose its cut and starting positions, from which r²SCAN relaxed it, with its middle held. A reconstruction may have been missed, and no other thickness was tried.", "The values leave out spin–orbit coupling."], "structure": {"cell": {"a": 7.871, "b": 4.593, "c": 11.173}, "sites": [["Sr", "2a", 0, 0, 0], ["Sr", "2b", 0.5, 0, 0.1273], ["Pd", "2a", 0, 0, 0.2793], ["Au", "2b", 0.5, 0, 0.8435], ["In", "4c", 0.1916, 0, 0.711], ["In", "4c", 0.2996, 0, 0.4134]], "relaxed_in": "r²SCAN", "starting_structure": "a calculated one from the Open Quantum Materials Database", "slab": {"atoms": 48, "thickness_A": 16.8, "surface_cell": {"a": 4.59, "b": 15.74, "gamma": 90.0}}}, "values": {"mean_surface_energy_J_per_m2": 0.74, "work_function_eV": [2.55, 3.3], "mean_tensile_surface_stress_averaged_over_directions_N_per_m": 0.3, "outer_atoms_move_out_from_slab_middle_A": [{"Sr": -0.22}, {"Sr": -0.14}]}, "ground_state": {"method": "r²SCAN", "program": "dft", "energy_above_hull_meV_per_atom": 4, "magnetic_order": "none"}, "notes_on_the_results": {"notes": ["Another cut of this face gives 0.63 J/m², as the mean of its two sides."]}, "run_times": {"this_property": ["The learned potential PET-OMat, first guess at the structure, which DFT may not use (8 atoms): 8 s on 4 vCPUs (AMD EPYC).", "The learned potential PET-OMat, screening and relaxations of candidate slabs, 3 runs (at most 112 atoms): from 33 s (1 face) to 3.2 min (14 faces) on 16 vCPUs (Intel Xeon), summing to 4.6 min.", "r²SCAN relaxation in a fixed cell, 6 runs (cell with vacuum): from 28 s (16 atoms, 64 k-points, 4 steps) to 2.5 min (48 atoms, 24 k-points, 5 steps) on 16 vCPUs, summing to 7.7 min.", "r²SCAN single point, 11 runs: from 12 s (8 atoms, 1,008 k-points) to 2.0 min (8 atoms, 1,015 k-points) on 16 vCPUs, summing to 11 min.", "Together these used 6.3 vCPU-hours.", "These runs were for 6 cuts of its faces together."]}}